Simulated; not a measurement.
{"formula": "Ca2MgTeO6", "space_group": "P2_1/c", "property": "shifts of the vibrations at Γ with pressure", "method": {"name": "harmonic modes at Γ, from force constants by perturbation theory in r²SCAN, in cells with 2% less and more volume, with the shape and atoms relaxed", "program": "The DFT code, with our own scripts for the modes and their slopes", "known_error": "In our tests on 14 insulators without moments, half of 62 measured slopes, all under 10 cm⁻¹ per GPa, were met within 0.4, and nine in ten within 1.1."}, "notes": ["A Grüneisen parameter is −d ln ν/d ln V, and a slope is that times the frequency over the bulk modulus, both at zero pressure and 0 K.", "In our tests, two codes' Grüneisen parameters differed by up to 0.15 for lines above 170 cm⁻¹, and mostly by up to 0.4 for those from 90 to 150, and none under 90 was compared. For a line near 90 cm⁻¹ that pressure softens fast, they were −5.9 and −4.4.", "Polar modes are taken at their transverse frequencies.", "The cell's angles change too, so the axes' changes needn't add up to the volume's.", "The values leave out spin–orbit coupling.", "The remaining notes are on the crystal's structure and ground state.", "The gap in r²SCAN is typically 20 to 30% too narrow, by our tests."], "values": {"highest_mode_slope_cm-1_per_GPa": 6.2, "highest_mode_gruneisen_parameter": 1.17, "least_gruneisen_parameter_of_modes_from_50_cm-1": 0.64, "modes": [{"frequency_cm-1": 115, "symmetry": "Au", "allowed_in": "infrared", "gruneisen_parameter": 1.3, "slope_cm-1_per_GPa": 1.0, "kinetic_energy_and_motion": "Te 46%, O 27%, Ca 27%"}, {"frequency_cm-1": 131, "symmetry": "Bu", "allowed_in": "infrared", "gruneisen_parameter": 1.3, "slope_cm-1_per_GPa": 1.2, "kinetic_energy_and_motion": "Te 52%, O 29%, Ca 19%"}, {"frequency_cm-1": 155, "symmetry": "Ag", "allowed_in": "Raman", "gruneisen_parameter": 2.1, "slope_cm-1_per_GPa": 2.4, "kinetic_energy_and_motion": "O 79%, Ca 21%"}, {"frequency_cm-1": 167, "symmetry": "Au", "allowed_in": "infrared", "gruneisen_parameter": 1.8, "slope_cm-1_per_GPa": 2.2, "kinetic_energy_and_motion": "Ca 83%"}, {"frequency_cm-1": 173, "symmetry": "Ag", "allowed_in": "Raman", "gruneisen_parameter": 1.21, "slope_cm-1_per_GPa": 1.5, "kinetic_energy_and_motion": "Ca 85%"}, {"frequency_cm-1": 173, "symmetry": "Bg", "allowed_in": "Raman", "gruneisen_parameter": 1.47, "slope_cm-1_per_GPa": 1.8, "kinetic_energy_and_motion": "Ca 53%, O 47%"}, {"frequency_cm-1": 185, "symmetry": "Ag", "allowed_in": "Raman", "gruneisen_parameter": 2.49, "slope_cm-1_per_GPa": 3.3, "kinetic_energy_and_motion": "Ca 75%, O 25%"}, {"frequency_cm-1": 186, "symmetry": "Bu", "allowed_in": "infrared", "gruneisen_parameter": 2.02, "slope_cm-1_per_GPa": 2.7, "kinetic_energy_and_motion": "Ca 66%, O 20%"}, {"frequency_cm-1": 187, "symmetry": "Au", "allowed_in": "infrared", "gruneisen_parameter": 1.07, "slope_cm-1_per_GPa": 1.4, "kinetic_energy_and_motion": "Te 63%, O 19%"}, {"frequency_cm-1": 195, "symmetry": "Bu", "allowed_in": "infrared", "gruneisen_parameter": 2.13, "slope_cm-1_per_GPa": 3.0, "kinetic_energy_and_motion": "Ca 56%, Te 23%"}, {"frequency_cm-1": 196, "symmetry": "Au", "allowed_in": "infrared", "gruneisen_parameter": 1.69, "slope_cm-1_per_GPa": 2.4, "kinetic_energy_and_motion": "Ca 44%, O 21%, Te 20%"}, {"frequency_cm-1": 197, "symmetry": "Bg", "allowed_in": "Raman", "gruneisen_parameter": 1.63, "slope_cm-1_per_GPa": 2.3, "kinetic_energy_and_motion": "O 63%, Ca 37%"}, {"frequency_cm-1": 209, "symmetry": "Bg", "allowed_in": "Raman", "gruneisen_parameter": 1.05, "slope_cm-1_per_GPa": 1.6, "kinetic_energy_and_motion": "O 91%"}, {"frequency_cm-1": 215, "symmetry": "Bg", "allowed_in": "Raman", "gruneisen_parameter": 1.61, "slope_cm-1_per_GPa": 2.5, "kinetic_energy_and_motion": "Ca 73%, O 27%"}, {"frequency_cm-1": 218, "symmetry": "Bu", "allowed_in": "infrared", "gruneisen_parameter": 1.91, "slope_cm-1_per_GPa": 3.0, "kinetic_energy_and_motion": "Ca 55%, O 27%"}, {"frequency_cm-1": 235, "symmetry": "Au", "allowed_in": "infrared", "gruneisen_parameter": 1.74, "slope_cm-1_per_GPa": 2.9, "kinetic_energy_and_motion": "Ca 67%"}, {"frequency_cm-1": 249, "symmetry": "Bg", "allowed_in": "Raman", "gruneisen_parameter": 1.35, "slope_cm-1_per_GPa": 2.4, "kinetic_energy_and_motion": "Ca 84%, O 16%"}, {"frequency_cm-1": 255, "symmetry": "Ag", "allowed_in": "Raman", "gruneisen_parameter": 1.27, "slope_cm-1_per_GPa": 2.3, "kinetic_energy_and_motion": "O 79%, Ca 21%"}, {"frequency_cm-1": 257, "symmetry": "Ag", "allowed_in": "Raman", "gruneisen_parameter": 1.55, "slope_cm-1_per_GPa": 2.9, "kinetic_energy_and_motion": "Ca 76%, O 24%"}, {"frequency_cm-1": 276, "symmetry": "Au", "allowed_in": "infrared", "gruneisen_parameter": 0.97, "slope_cm-1_per_GPa": 1.9, "kinetic_energy_and_motion": "O 74%, Mg 17%"}, {"frequency_cm-1": 281, "symmetry": "Au", "allowed_in": "infrared", "gruneisen_parameter": 1.93, "slope_cm-1_per_GPa": 3.9, "kinetic_energy_and_motion": "Mg 63%, O 31%"}, {"frequency_cm-1": 302, "symmetry": "Ag", "allowed_in": "Raman", "gruneisen_parameter": 1.66, "slope_cm-1_per_GPa": 3.6, "kinetic_energy_and_motion": "O 81%, Ca 19%"}, {"frequency_cm-1": 303, "symmetry": "Au", "allowed_in": "infrared", "gruneisen_parameter": 1.08, "slope_cm-1_per_GPa": 2.3, "kinetic_energy_and_motion": "O 85%"}, {"frequency_cm-1": 304, "symmetry": "Bu", "allowed_in": "infrared", "gruneisen_parameter": 1.16, "slope_cm-1_per_GPa": 2.5, "kinetic_energy_and_motion": "O 60%, Mg 26%"}, {"frequency_cm-1": 308, "symmetry": "Bu", "allowed_in": "infrared", "gruneisen_parameter": 2.07, "slope_cm-1_per_GPa": 4.5, "kinetic_energy_and_motion": "Mg 56%, O 26%, Ca 17%"}, {"frequency_cm-1": 313, "symmetry": "Bg", "allowed_in": "Raman", "gruneisen_parameter": 1.94, "slope_cm-1_per_GPa": 4.3, "kinetic_energy_and_motion": "O 65%, Ca 35%"}, {"frequency_cm-1": 323, "symmetry": "Bu", "allowed_in": "infrared", "gruneisen_parameter": 1.12, "slope_cm-1_per_GPa": 2.6, "kinetic_energy_and_motion": "O 41%, Mg 39%"}, {"frequency_cm-1": 334, "symmetry": "Au", "allowed_in": "infrared", "gruneisen_parameter": 1.91, "slope_cm-1_per_GPa": 4.5, "kinetic_energy_and_motion": "Mg 72%, O 24%"}, {"frequency_cm-1": 335, "symmetry": "Bu", "allowed_in": "infrared", "gruneisen_parameter": 1.66, "slope_cm-1_per_GPa": 4.0, "kinetic_energy_and_motion": "Mg 54%, O 33%"}, {"frequency_cm-1": 341, "symmetry": "Bu", "allowed_in": "infrared", "gruneisen_parameter": 1.1, "slope_cm-1_per_GPa": 2.7, "kinetic_energy_and_motion": "O 61%, Mg 23%"}, {"frequency_cm-1": 346, "symmetry": "Au", "allowed_in": "infrared", "gruneisen_parameter": 2.1, "slope_cm-1_per_GPa": 5.2, "kinetic_energy_and_motion": "Mg 46%, O 32%, Ca 19%"}, {"frequency_cm-1": 370, "symmetry": "Au", "allowed_in": "infrared", "gruneisen_parameter": 1.79, "slope_cm-1_per_GPa": 4.7, "kinetic_energy_and_motion": "O 80%"}, {"frequency_cm-1": 387, "symmetry": "Bu", "allowed_in": "infrared", "gruneisen_parameter": 1.84, "slope_cm-1_per_GPa": 5.1, "kinetic_energy_and_motion": "O 66%, Mg 28%"}, {"frequency_cm-1": 392, "symmetry": "Au", "allowed_in": "infrared", "gruneisen_parameter": 0.67, "slope_cm-1_per_GPa": 1.9, "kinetic_energy_and_motion": "O 53%, Te 35%"}, {"frequency_cm-1": 393, "symmetry": "Ag", "allowed_in": "Raman", "gruneisen_parameter": 0.64, "slope_cm-1_per_GPa": 1.8, "kinetic_energy_and_motion": "O 97%"}, {"frequency_cm-1": 410, "symmetry": "Bu", "allowed_in": "infrared", "gruneisen_parameter": 1.06, "slope_cm-1_per_GPa": 3.1, "kinetic_energy_and_motion": "O 62%, Te 25%"}, {"frequency_cm-1": 421, "symmetry": "Bu", "allowed_in": "infrared", "gruneisen_parameter": 1.07, "slope_cm-1_per_GPa": 3.2, "kinetic_energy_and_motion": "O 66%, Te 24%"}, {"frequency_cm-1": 423, "symmetry": "Bg", "allowed_in": "Raman", "gruneisen_parameter": 0.81, "slope_cm-1_per_GPa": 2.4, "kinetic_energy_and_motion": "O 95%"}, {"frequency_cm-1": 457, "symmetry": "Bg", "allowed_in": "Raman", "gruneisen_parameter": 0.83, "slope_cm-1_per_GPa": 2.7, "kinetic_energy_and_motion": "O 99%"}, {"frequency_cm-1": 458, "symmetry": "Ag", "allowed_in": "Raman", "gruneisen_parameter": 0.96, "slope_cm-1_per_GPa": 3.1, "kinetic_energy_and_motion": "O 100%"}, {"frequency_cm-1": 462, "symmetry": "Bu", "allowed_in": "infrared", "gruneisen_parameter": 0.65, "slope_cm-1_per_GPa": 2.1, "kinetic_energy_and_motion": "O 64%"}, {"frequency_cm-1": 464, "symmetry": "Ag", "allowed_in": "Raman", "gruneisen_parameter": 0.99, "slope_cm-1_per_GPa": 3.2, "kinetic_energy_and_motion": "O 100%"}, {"frequency_cm-1": 467, "symmetry": "Au", "allowed_in": "infrared", "gruneisen_parameter": 0.84, "slope_cm-1_per_GPa": 2.8, "kinetic_energy_and_motion": "O 64%, Te 17%"}, {"frequency_cm-1": 483, "symmetry": "Bg", "allowed_in": "Raman", "gruneisen_parameter": 1.0, "slope_cm-1_per_GPa": 3.4, "kinetic_energy_and_motion": "O 99%"}, {"frequency_cm-1": 518, "symmetry": "Au", "allowed_in": "infrared", "gruneisen_parameter": 1.04, "slope_cm-1_per_GPa": 3.9, "kinetic_energy_and_motion": "O 77%"}, {"frequency_cm-1": 591, "symmetry": "Ag", "allowed_in": "Raman", "gruneisen_parameter": 1.44, "slope_cm-1_per_GPa": 6.1, "kinetic_energy_and_motion": "O 100%; stretches Te–O"}, {"frequency_cm-1": 595, "symmetry": "Ag", "allowed_in": "Raman", "gruneisen_parameter": 1.46, "slope_cm-1_per_GPa": 6.2, "kinetic_energy_and_motion": "O 100%; stretches Te–O"}, {"frequency_cm-1": 597, "symmetry": "Bg", "allowed_in": "Raman", "gruneisen_parameter": 1.37, "slope_cm-1_per_GPa": 5.8, "kinetic_energy_and_motion": "O 100%; stretches Te–O"}, {"frequency_cm-1": 658, "symmetry": "Bu", "allowed_in": "infrared", "gruneisen_parameter": 1.4, "slope_cm-1_per_GPa": 6.6, "kinetic_energy_and_motion": "O 90%; stretches Te–O"}, {"frequency_cm-1": 658, "symmetry": "Au", "allowed_in": "infrared", "gruneisen_parameter": 1.38, "slope_cm-1_per_GPa": 6.5, "kinetic_energy_and_motion": "O 91%; stretches Te–O"}, {"frequency_cm-1": 672, "symmetry": "Bu", "allowed_in": "infrared", "gruneisen_parameter": 1.47, "slope_cm-1_per_GPa": 7.0, "kinetic_energy_and_motion": "O 92%; stretches Te–O"}, {"frequency_cm-1": 672, "symmetry": "Au", "allowed_in": "infrared", "gruneisen_parameter": 1.37, "slope_cm-1_per_GPa": 6.6, "kinetic_energy_and_motion": "O 90%; stretches Te–O"}, {"frequency_cm-1": 675, "symmetry": "Bu", "allowed_in": "infrared", "gruneisen_parameter": 1.34, "slope_cm-1_per_GPa": 6.4, "kinetic_energy_and_motion": "O 91%; stretches Te–O"}, {"frequency_cm-1": 682, "symmetry": "Au", "allowed_in": "infrared", "gruneisen_parameter": 1.33, "slope_cm-1_per_GPa": 6.5, "kinetic_energy_and_motion": "O 87%; stretches Te–O"}, {"frequency_cm-1": 715, "symmetry": "Bg", "allowed_in": "Raman", "gruneisen_parameter": 1.21, "slope_cm-1_per_GPa": 6.2, "kinetic_energy_and_motion": "O 98%; stretches Te–O"}, {"frequency_cm-1": 730, "symmetry": "Bg", "allowed_in": "Raman", "gruneisen_parameter": 1.13, "slope_cm-1_per_GPa": 5.8, "kinetic_energy_and_motion": "O 100%; stretches Te–O"}, {"frequency_cm-1": 741, "symmetry": "Ag", "allowed_in": "Raman", "gruneisen_parameter": 1.17, "slope_cm-1_per_GPa": 6.2, "kinetic_energy_and_motion": "O 100%; stretches Te–O"}], "bulk_modulus_GPa": 141, "percent_change_of_axes_for_1_percent_of_volume": {"a": 0.31, "b": 0.34, "c": 0.34}}, "structure": {"cell": {"a": 5.431, "b": 5.558, "c": 9.436, "beta": 124.98}, "sites": [["Ca", "4e", 0.2371, 0.0487, 0.7487], ["Mg", "2a", 0, 0, 0], ["Te", "2d", 0.5, 0, 0.5], ["O", "4e", 0.171, 0.1962, 0.4562], ["O", "4e", 0.259, 0.7169, 0.4514], ["O", "4e", 0.3485, 0.0285, 0.26]], "relaxed_in": "r²SCAN", "starting_structure": "a calculated one from the Alexandria database"}, "ground_state": {"method": "r²SCAN", "program": "dft", "energy_above_hull_meV_per_atom": 0, "magnetic_order": "none"}, "notes_on_the_results": {"notes": ["A separate calculation of its harmonic spectrum, by frozen waves, found no imaginary mode at its own wavevectors."]}, "run_times": {"this_property": ["r²SCAN relaxation in a fixed cell, 7 runs (20 atoms, 168 k-points): from 12 s (1 step) to 32 s (4 steps) on 16 vCPUs (AMD EPYC), summing to 2.5 min.", "r²SCAN DFPT Γ-point phonons with their ground state, 3 runs (20 atoms, 36 k-points): 34 to 73 s each on 16 vCPUs (Intel Xeon), summing to 2.5 min.", "Together these used 80 vCPU-minutes."]}}